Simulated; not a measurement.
{"case": "Si in place of Ge at the interface of Al(001) on Ge(001)", "method": "The results below are calculated by density functional theory, and not measured. Each follows the name of its functional. The learned potential PET-MAD relaxed 175 starting structures. From its lowest, r²SCAN in our DFT code (PAW, 500 eV, Gaussian smearing of 0.1 eV) relaxed 11 to 0.02 eV/Å on a shifted 3×3 k-mesh, and gave the listed sites' values on 5×5. The slab has a dipole correction. Its two ends are held, at the distance that PET-MAD's relaxation or else the clean cell gave, unless r²SCAN's stress across it was over 0.3 GPa and so reset that. HSE06, also in our DFT code, ran on the whole cell at r²SCAN's structures. Its value is its difference from r²SCAN on 3×3, added to r²SCAN's. Taking that on 2×2 instead moves the energies and shifts that are given by up to 0.01 eV. For 1 of HSE06's sites our DFT code warned that a state with a gap or unpaired electrons might lie lower, which wasn't pursued. Band edges are the bulk crystal's in the same functional, placed in the cell by the potential at its atoms. For the lower density, only each region's lowest site, and any undistorted rival of a distorted one, were relaxed again by r²SCAN in a wider cell, with spin where they had it and values on 3×3. The meshes leave a change of under about 0.03 eV between the densities unresolved. A site has spin only where a moment is given. Nothing has spin–orbit coupling.", "check_against_measurements": "This method failed its check against measurements: r²SCAN missed 14 segregation and partition energies at silicides and germanides by 0.46 eV (root mean square), against 0.28 eV for guessing zero, though nearly all of those rest on one study each and about half weren't at equilibrium. Its shifts at the lowest site missed 22 measured changes in the effective barrier, mostly at unknown densities of dopant, by 0.26 eV, against 0.29 eV for guessing no change, and had the right sign for only 11 of the 15 that were 0.1 eV or more. No measurement tested the segregation energy from the semiconductor's interior, which site is lowest, the barriers themselves, or any value in HSE06 or at the lower density.", "numerical_checks": "In 24 cases at contacts, r²SCAN single points in VASP came within 0.08 eV of our DFT code's for one segregation energy each and any shift, and a finer k-mesh moved those by up to 0.04 eV. A longer search found no lower site for that energy but for a form of Se in Si that only a dense sheet can take. A slab thinner by a fifth moved four dopants' energies at one contact by up to 0.07 eV from the semiconductor's interior and 0.13 eV from the metal's.", "limits": "This is one ordered interface at 0 K, with one dopant atom in each cell. It has no steps, dislocations, vacancies, clusters or second phases, which can dominate a real sample, and nothing tests whether so much of the dopant would dissolve.", "interface": "Calculated figures here are r²SCAN's, unless another method is named. Al (fcc, space group Fm-3m, with a = 3.99 Å before straining) is laid with its (001) face on Ge(001), and its [1 0 0] direction along the semiconductor's [1 1 0]. The semiconductor has r²SCAN's own lattice, and the contact is strained to fit it, by +0.5% both along that direction and across it. This orientation was picked because it fits a small cell, and needn't be the one in which a real film grows. The Ge ends in a plane of 4 Ge. The next plane has 8 Al, and the one over it 8 Al. The bonds from the semiconductor to the contact, up to 1.2 times the sum of the covalent radii, are 16 Ge–Al of 2.63 to 2.77 Å. The slab has 28 Å of the semiconductor under 16 Å of the contact. The contact's far face is held on the strained crystal's sites, and is bare. Hydrogen closes every bond of the semiconductor's far face. The learned potential PET-MAD searched over where the contact begins and how the two lie, with single atoms of Al added or removed, and r²SCAN relaxed 9 of its lowest structures. The lowest of those was taken. Short anneals with that potential then found no lower arrangement of the same atoms. The search may have missed a lower structure, and kept only abrupt ones, so any mixing or further reaction of the two crystals is left out. The structure wasn't compared with a measured one.", "definitions": "The segregation energy is that of the cell with Si on the lowest site found at the interface, less that with it on the lowest found in one side's interior, both in place of Ge. It is negative where the dopant prefers the interface, which reaches from about 4.1 Å under the boundary to 3.9 Å over it. The boundary is the height at which Ge, below, meets Al. The energies in sites count from that lowest site at the interface. Every cell is neutral and has one dopant, so in an interior too the dopants form a sheet. Its carriers can pass to the other side, 1 to 2 nm away, so that reference isn't a bulk crystal's at a set Fermi level. The shift is the doped cell's barrier for electrons less the clean cell's, from the electrostatic potential at the deep atoms of each side, so that it includes any band bending in the first 1 to 2 nm. The barrier for holes changes by as much the other way. A barrier lies between the Fermi level and a band edge of bulk Ge, and is negative where the Fermi level is in that band. Si was also tried in place of Al or as an interstitial, with DFT only where the potential put that near the lowest. Sites that replace different atoms are compared at the chemical potentials that the crystals Ge and Al set.", "dopant_density_in_1e14_per_cm2": 1.55, "segregation_energy_eV": {"from the interior of Ge": {"r2SCAN": 0.02, "HSE06": 0.02}}, "electron_barrier_shift_eV": {"r2SCAN": 0.0, "HSE06": 0.0}, "lowest_site_at_the_interface": {"relaxed_in": "r2SCAN", "place": "the third atomic layer of Ge", "sort": "in place of Ge", "height_over_the_boundary_A": -3.9, "neighbours": "4 Ge at 2.42 to 2.43 Å", "replaces_atom": 78}, "barriers_eV": {"r2SCAN": {"clean": {"for electrons": 0.16, "for holes": 0.19}, "doped": {"for electrons": 0.16, "for holes": 0.19}}, "HSE06": {"clean": {"for electrons": 0.41, "for holes": 0.34}, "doped": {"for electrons": 0.41, "for holes": 0.34}}}, "at_a_lower_density_in_r2SCAN": {"dopant_density_in_1e14_per_cm2": 0.78, "segregation_energy_eV": {"from the interior of Ge": null}, "electron_barrier_shift_eV": null, "neighbours_at_the_interface": "4 Ge at 2.41 to 2.42 Å"}, "over_all_sorts_of_site_in_r2SCAN": {"lowest_sort": {"at the interface": "in place of Ge", "inside Ge": "in place of Ge", "inside Al": "in place of Al"}, "segregation_energy_eV": {"from the interior of Ge": 0.02, "from the interior of Al": -0.53}, "electron_barrier_shift_eV": 0.0}, "sites": [{"relaxed_in": "r2SCAN", "place": "the interior of Ge", "sort": "in place of Ge", "height_over_the_boundary_A": -15.2, "neighbours": "4 Ge at 2.42 Å", "replaces_atom": 40, "counts_as_the_interface": false, "energy_eV": {"r2SCAN": -0.02, "HSE06": -0.02}}, {"relaxed_in": "r2SCAN", "place": "the sixth atomic layer of Ge", "sort": "in place of Ge", "height_over_the_boundary_A": -8.1, "neighbours": "4 Ge at 2.42 Å", "replaces_atom": 45, "counts_as_the_interface": false, "energy_eV": {"r2SCAN": -0.02}}, {"relaxed_in": "r2SCAN", "place": "the third atomic layer of Ge", "sort": "in place of Ge", "height_over_the_boundary_A": -3.9, "neighbours": "4 Ge at 2.42 to 2.43 Å", "replaces_atom": 78, "counts_as_the_interface": true, "energy_eV": {"r2SCAN": 0.0, "HSE06": 0.0}, "electron_barrier_shift_eV": {"r2SCAN": 0.0, "HSE06": 0.0}}, {"relaxed_in": "r2SCAN", "place": "the second atomic layer of Ge", "sort": "in place of Ge", "height_over_the_boundary_A": -2.4, "neighbours": "4 Ge at 2.42 to 2.48 Å", "replaces_atom": 79, "counts_as_the_interface": true, "energy_eV": {"r2SCAN": 0.06}, "electron_barrier_shift_eV": {"r2SCAN": -0.01}}, {"relaxed_in": "r2SCAN", "place": "the first atomic layer of Ge", "sort": "in place of Ge", "height_over_the_boundary_A": -0.9, "neighbours": "2 Ge at 2.50 Å and 4 Al at 2.57 to 2.70 Å", "replaces_atom": 80, "counts_as_the_interface": true, "energy_eV": {"r2SCAN": 0.02, "HSE06": 0.02}, "electron_barrier_shift_eV": {"r2SCAN": 0.0, "HSE06": 0.0}}, {"relaxed_in": "r2SCAN", "place": "the interior of Al", "sort": "in place of Al", "height_over_the_boundary_A": 7.0, "neighbours": "12 Al at 2.74 to 2.83 Å", "replaces_atom": 83, "counts_as_the_interface": false, "energy_eV": {"r2SCAN": 0.53}}, {"relaxed_in": "r2SCAN", "place": "the interior of Al", "sort": "in place of Al", "height_over_the_boundary_A": 9.0, "neighbours": "12 Al at 2.76 to 2.84 Å", "replaces_atom": 125, "counts_as_the_interface": false, "energy_eV": {"r2SCAN": 0.53}}], "change_in_an_electrons_potential_energy": {"about": "In r²SCAN, with the dopant on that lowest site: the median over the other atoms in slices of 4 Å, against the deep atoms of Ge.", "height_over_the_boundary_A": [-29, -26, -22, -18, -13, -10, -6, -2, 2, 6, 10, 14, 17], "eV": [0.0, 0.0, 0.0, 0.0, 0.0, 0.0, 0.0, 0.0, 0.0, 0.0, 0.0, 0.0, 0.0]}, "why_null": ["For the lower density's energy from Ge and the lower density's shift: the wider cell rearranged away from the dopant."], "structures": {"about": "Cartesian positions in Å, both relaxed in r²SCAN. The doped one has the lowest site at the interface, and began from PET-MAD's relaxed structure. Atoms count from 1.", "cell": [[8.0261, 0.0, 0.0], [0.0, 8.0261, 0.0], [0.0, 0.0, 60.7106]], "boundary_z": 37.21, "held_atoms": [1, 2, 8, 9, 15, 16, 22, 23, 29, 30, 31, 32, 33, 34, 35, 36, 128, 129, 133, 134, 138, 139, 143, 144, 148, 149, 153, 154, 158, 159, 163, 164], "clean": ["Ge 4.321 4.016 8.206", "Ge 3.968 6.022 9.535", "Ge 5.979 2.009 10.953", "Ge 6.029 4.016 12.371", "Ge 0.010 0.002 13.792", "Ge 0.005 2.009 15.214", "Ge 2.012 6.021 16.637", "Ge 4.321 0.003 8.206", "Ge 3.968 2.009 9.535", "Ge 5.979 6.022 10.953", "Ge 6.029 0.002 12.371", "Ge 0.010 4.015 13.792", "Ge 0.005 6.022 15.214", "Ge 2.012 2.008 16.637", "Ge 0.307 4.016 8.206", "Ge 7.981 6.022 9.535", "Ge 1.966 2.009 10.952", "Ge 2.016 4.015 12.371", "Ge 4.023 0.002 13.792", "Ge 4.018 2.009 15.214", "Ge 6.025 6.021 16.637", "Ge 0.308 0.003 8.206", "Ge 7.981 2.009 9.535", "Ge 1.966 6.022 10.952", "Ge 2.016 0.002 12.371", "Ge 4.023 4.015 13.792", "Ge 4.018 6.022 15.214", "Ge 6.025 2.008 16.637", "H 5.827 4.016 7.945", "H 3.671 4.016 6.823", "H 5.828 0.003 7.946", "H 3.671 0.003 6.823", "H 1.815 4.016 7.948", "H 7.686 4.016 6.822", "H 7.685 0.004 6.822", "H 1.815 0.003 7.946", "Ge 2.012 0.002 18.060", "Ge 4.019 4.015 19.483", "Ge 4.019 6.021 20.907", "Ge 6.026 2.008 22.330", "Ge 6.027 4.014 23.754", "Ge 0.007 0.001 25.177", "Ge 0.008 2.007 26.601", "Ge 2.014 6.020 28.024", "Ge 2.015 0.000 29.448", "Ge 4.022 4.013 30.872", "Ge 2.012 4.015 18.060", "Ge 4.019 0.001 19.483", "Ge 4.019 2.008 20.907", "Ge 6.026 6.021 22.330", "Ge 6.027 0.001 23.754", "Ge 0.007 4.014 25.177", "Ge 0.008 6.020 26.601", "Ge 2.014 2.007 28.024", "Ge 2.015 4.013 29.448", "Ge 4.021 0.000 30.872", "Ge 6.025 0.002 18.060", "Ge 0.006 4.014 19.483", "Ge 0.006 6.021 20.907", "Ge 2.013 2.008 22.330", "Ge 2.014 4.014 23.754", "Ge 4.020 0.001 25.177", "Ge 4.021 2.007 26.601", "Ge 6.027 6.020 28.024", "Ge 6.028 0.000 29.448", "Ge 0.008 4.013 30.872", "Ge 6.025 4.015 18.060", "Ge 0.006 0.001 19.483", "Ge 0.006 2.008 20.907", "Ge 2.013 6.021 22.330", "Ge 2.014 0.001 23.754", "Ge 4.020 4.014 25.177", "Ge 4.021 6.020 26.601", "Ge 6.027 2.007 28.024", "Ge 6.028 4.013 29.447", "Ge 0.009 0.000 30.872", "Ge 4.022 6.020 32.296", "Ge 6.029 2.006 33.722", "Ge 6.030 4.013 35.158", "Ge 0.011 -0.001 36.727", "Al 4.026 6.018 38.415", "Al 6.033 8.024 42.441", "Al 4.027 8.023 44.423", "Al 6.033 6.017 40.455", "Al 4.027 6.017 42.447", "Al 2.021 6.017 44.401", "Al 0.013 4.011 40.532", "Al 2.019 4.011 38.607", "Ge 4.022 2.006 32.296", "Ge 6.029 6.019 33.721", "Ge 6.030 0.000 35.158", "Ge 0.011 4.012 36.727", "Al 4.026 2.005 38.416", "Al 6.033 4.011 42.441", "Al 4.027 4.010 44.423", "Al 6.033 2.004 40.455", "Al 4.027 2.004 42.447", "Al 2.021 2.004 44.401", "Al 0.013 8.024 40.532", "Al 2.019 8.024 38.607", "Ge 0.009 6.019 32.296", "Ge 2.016 2.006 33.721", "Ge 2.017 4.013 35.158", "Ge 4.024 8.025 36.727", "Al 0.013 6.018 38.416", "Al 2.020 8.024 42.441", "Al 0.014 8.023 44.423", "Al 2.020 6.017 40.455", "Al 0.014 6.017 42.447", "Al 6.034 6.017 44.401", "Al 4.026 4.011 40.532", "Al 6.032 4.011 38.607", "Ge 0.009 2.007 32.296", "Ge 2.016 6.019 33.722", "Ge 2.017 0.000 35.158", "Ge 4.024 4.012 36.727", "Al 0.013 2.005 38.415", "Al 2.020 4.011 42.441", "Al 0.014 4.010 44.423", "Al 2.020 2.004 40.455", "Al 0.014 2.004 42.447", "Al 6.034 2.004 44.401", "Al 4.026 8.024 40.532", "Al 6.032 8.024 38.607", "Al 6.034 8.023 46.364", "Al 4.028 8.023 48.312", "Al 2.022 8.022 50.267", "Al 0.016 8.022 52.225", "Al 6.041 8.022 54.211", "Al 4.028 6.016 46.370", "Al 2.022 6.016 48.319", "Al 0.016 6.016 50.270", "Al 6.035 6.015 52.225", "Al 4.035 6.015 54.211", "Al 6.034 4.010 46.364", "Al 4.028 4.010 48.312", "Al 2.022 4.009 50.267", "Al 0.016 4.009 52.225", "Al 6.041 4.009 54.211", "Al 4.028 2.003 46.370", "Al 2.022 2.003 48.319", "Al 0.015 2.003 50.270", "Al 6.035 2.002 52.225", "Al 4.035 2.002 54.211", "Al 2.021 8.023 46.364", "Al 0.015 8.023 48.312", "Al 6.035 8.022 50.267", "Al 4.029 8.022 52.225", "Al 2.028 8.022 54.211", "Al 0.015 6.016 46.370", "Al 6.035 6.016 48.319", "Al 4.029 6.016 50.270", "Al 2.022 6.015 52.225", "Al 0.022 6.015 54.211", "Al 2.021 4.010 46.364", "Al 0.015 4.010 48.312", "Al 6.035 4.009 50.267", "Al 4.029 4.009 52.225", "Al 2.028 4.009 54.211", "Al 0.015 2.003 46.370", "Al 6.035 2.003 48.319", "Al 4.029 2.003 50.270", "Al 2.022 2.002 52.225", "Al 0.022 2.002 54.211"], "doped": ["Ge 4.321 4.016 8.283", "Ge 3.968 6.023 9.612", "Ge 5.979 2.009 11.028", "Ge 6.030 4.016 12.444", "Ge 0.010 0.002 13.863", "Ge 0.006 2.009 15.284", "Ge 2.013 6.022 16.705", "Ge 4.321 0.003 8.284", "Ge 3.968 2.009 9.612", "Ge 5.979 6.022 11.028", "Ge 6.030 0.002 12.444", "Ge 0.011 4.015 13.863", "Ge 0.006 6.022 15.284", "Ge 2.013 2.009 16.704", "Ge 0.307 4.016 8.284", "Ge 7.981 6.022 9.612", "Ge 1.966 2.009 11.027", "Ge 2.017 4.016 12.444", "Ge 4.023 0.002 13.863", "Ge 4.019 2.009 15.284", "Ge 6.026 6.022 16.705", "Ge 0.308 0.003 8.283", "Ge 7.981 2.009 9.612", "Ge 1.966 6.022 11.027", "Ge 2.017 0.002 12.444", "Ge 4.023 4.015 13.863", "Ge 4.019 6.022 15.284", "Ge 6.026 2.009 16.704", "H 5.828 4.016 8.022", "H 3.671 4.016 6.900", "H 5.828 0.003 8.023", "H 3.672 0.003 6.900", "H 1.815 4.016 8.025", "H 7.686 4.016 6.899", "H 7.685 0.004 6.899", "H 1.815 0.003 8.023", "Ge 2.014 0.002 18.126", "Ge 4.021 4.015 19.547", "Ge 4.021 6.021 20.968", "Ge 6.028 2.008 22.394", "Ge 6.028 4.017 23.815", "Ge 0.011 0.000 25.236", "Ge 0.010 2.008 26.655", "Ge 2.017 6.022 28.092", "Ge 2.016 0.011 29.509", "Ge 4.030 4.008 30.926", "Ge 2.014 4.015 18.126", "Ge 4.021 0.002 19.547", "Ge 4.022 2.008 20.970", "Ge 6.028 6.021 22.391", "Ge 6.029 0.000 23.815", "Ge 0.010 4.016 25.236", "Ge 0.014 6.021 26.661", "Ge 2.016 2.008 28.076", "Ge 2.019 4.007 29.508", "Ge 4.028 0.008 30.925", "Ge 6.027 0.002 18.126", "Ge 0.007 4.015 19.547", "Ge 0.008 6.021 20.969", "Ge 2.015 2.008 22.391", "Ge 2.015 4.015 23.812", "Ge 4.021 0.000 25.235", "Ge 4.022 2.008 26.655", "Ge 6.030 6.021 28.077", "Ge 6.029 0.002 29.497", "Ge 0.007 4.007 30.923", "Ge 6.027 4.015 18.126", "Ge 0.007 0.002 19.547", "Ge 0.007 2.008 20.970", "Ge 2.015 6.021 22.390", "Ge 2.015 0.001 23.812", "Ge 4.020 4.016 25.236", "Ge 4.019 6.022 26.662", "Ge 6.029 2.008 28.075", "Ge 6.030 4.014 29.497", "Ge 0.004 0.008 30.926", "Ge 4.025 6.022 32.336", "Si 6.031 2.009 33.755", "Ge 6.031 3.983 35.161", "Ge 0.007 0.006 36.746", "Al 4.030 6.019 38.428", "Al 6.036 8.024 42.453", "Al 4.028 8.024 44.433", "Al 6.035 6.018 40.466", "Al 4.028 6.018 42.459", "Al 2.023 6.017 44.412", "Al 0.016 4.013 40.548", "Al 2.020 4.015 38.625", "Ge 4.055 2.007 32.363", "Ge 6.030 6.021 33.760", "Ge 6.034 0.032 35.162", "Ge 0.003 4.008 36.744", "Al 4.026 2.006 38.438", "Al 6.035 4.012 42.452", "Al 4.029 4.011 44.432", "Al 6.035 2.005 40.469", "Al 4.028 2.005 42.459", "Al 2.023 2.004 44.412", "Al 0.016 8.024 40.547", "Al 2.024 8.023 38.623", "Ge 0.009 6.019 32.335", "Ge 2.018 2.009 33.760", "Ge 2.020 4.015 35.192", "Ge 4.035 8.030 36.744", "Al 0.014 6.019 38.426", "Al 2.022 8.023 42.454", "Al 0.016 8.024 44.433", "Al 2.021 6.019 40.471", "Al 0.016 6.018 42.460", "Al 6.035 6.017 44.409", "Al 4.027 4.013 40.547", "Al 6.036 4.012 38.623", "Ge -0.019 2.008 32.363", "Ge 2.017 6.021 33.757", "Ge 2.019 0.001 35.191", "Ge 4.035 4.008 36.747", "Al 0.018 2.007 38.435", "Al 2.022 4.012 42.453", "Al 0.016 4.011 44.433", "Al 2.021 2.005 40.470", "Al 0.016 2.005 42.461", "Al 6.035 2.004 44.410", "Al 4.028 8.023 40.548", "Al 6.034 8.026 38.624", "Al 6.035 8.023 46.371", "Al 4.029 8.023 48.317", "Al 2.022 8.023 50.269", "Al 0.016 8.022 52.225", "Al 6.041 8.022 54.211", "Al 4.029 6.016 46.377", "Al 2.022 6.016 48.324", "Al 0.016 6.016 50.271", "Al 6.036 6.015 52.225", "Al 4.035 6.015 54.211", "Al 6.036 4.010 46.370", "Al 4.029 4.010 48.317", "Al 2.023 4.009 50.269", "Al 0.016 4.009 52.225", "Al 6.041 4.009 54.211", "Al 4.029 2.004 46.378", "Al 2.022 2.003 48.324", "Al 0.016 2.003 50.271", "Al 6.036 2.002 52.225", "Al 4.035 2.002 54.211", "Al 2.022 8.023 46.372", "Al 0.017 8.023 48.317", "Al 6.036 8.023 50.269", "Al 4.029 8.022 52.225", "Al 2.028 8.022 54.211", "Al 0.016 6.017 46.377", "Al 6.036 6.016 48.323", "Al 4.029 6.016 50.271", "Al 2.022 6.015 52.225", "Al 0.022 6.015 54.211", "Al 2.022 4.010 46.373", "Al 0.017 4.010 48.317", "Al 6.036 4.009 50.269", "Al 4.029 4.009 52.225", "Al 2.028 4.009 54.211", "Al 0.016 2.004 46.378", "Al 6.036 2.003 48.324", "Al 4.029 2.003 50.271", "Al 2.022 2.002 52.225", "Al 0.022 2.002 54.211"]}, "run_times": ["r²SCAN relaxation in our DFT code, 13 runs (164 atoms): 214 to 368 s each on 16 vCPUs (AMD EPYC).", "search of the dopant's sites with the learned potential PET-MAD (164 atoms): 497 s on 16 vCPUs (AMD EPYC).", "r²SCAN single point in our DFT code, 21 runs (1 to 164 atoms): 5 to 406 s each on 16 vCPUs (AMD EPYC).", "HSE06 single point in our DFT code, 4 runs (164 atoms): 221 to 387 s each on 60 vCPUs (AMD EPYC, Intel Xeon).", "HSE06 single point in our DFT code, 4 runs (164 atoms): 131 to 155 s each on 32 vCPUs (AMD EPYC).", "r²SCAN relaxation in our DFT code, 6 runs (328 atoms): 268 to 583 s each on 32 vCPUs (AMD EPYC).", "r²SCAN single point in our DFT code, 3 runs (328 atoms): 443 to 477 s each on 32 vCPUs (AMD EPYC).", "r²SCAN band edges of a bulk crystal in our DFT code, 2 runs (2 atoms): 6 to 7 s each on 16 vCPUs (AMD EPYC).", "HSE06 band edges of a bulk crystal in our DFT code (2 atoms): 9 s on 16 vCPUs (AMD EPYC)."]}